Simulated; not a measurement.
{"formula": "K2ZrSi3O9", "space_group": "P6_3/m", "property": "point defect", "of": {"defect": "K vacancy"}, "method": {"name": "HSE06 supercell at one k-point, with the atoms held where r²SCAN left them after a search in PBEsol, and corrected for its size", "program": "VASP 6.6.1, with our DFT code for the band gap and the permittivities, and pydefect 0.10.1 for the correction", "known_error": "This sort of defect wasn't checked systematically, but donors' levels deeper than 0.1 eV were 0.3 eV from measured ones on average, and anion vacancies' 0.5 eV; it binds localised holes less deeply than our study in r²SCAN, by up to 2 eV in the widest gaps."}, "notes": ["Charges from +1 to −1 were calculated, in a supercell of 90 atoms whose images lie 10.2 Å apart. There, at one mean-value k-point, away from Γ, VASP relaxed eight defect structures with PBEsol, and then, with r²SCAN, the best at each charge that the defect held. A relaxation stops, often at its first step in the second functional, once it is predicted to gain under 4 meV more in the first or 8 meV in the second, and that gain is counted. One that runs out of steps may have up to 50 meV left. The size correction (after Kumagai and Oba) uses a static permittivity of 8.8 to 9.4 by axis.", "Only the nearest neighbours are listed, so longer bonds may be left out.", "The remaining notes are on the crystal's structure and ground state.", "The gap in r²SCAN is typically 20 to 30% too narrow, by our tests."], "caution": "Some of these results are doubtful; see the notes after them.", "structure": {"cell": {"a": 6.927, "c": 10.242}, "sites": [["K", "4f", "1/3", "2/3", 0.0547], ["Zr", "2b", 0, 0, 0], ["Si", "6h", 0.3859, 0.1241, 0.25], ["O", "6h", 0.4841, 0.3949, 0.25], ["O", "12i", 0.0161, 0.7611, 0.6167]], "relaxed_in": "r²SCAN", "starting_structure": "a measured one from the Crystallography Open Database"}, "values": {"host_band_gap_eV": 6.68, "stable_charges": [1, 0, -1], "further_charges_may_be_stable": true, "transition_levels": [{"charges": "+1/0", "above_valence_band_eV": 0.6, "below_conduction_band_eV": 6.08}, {"charges": "0/-1", "above_valence_band_eV": 0.61, "below_conduction_band_eV": 6.07}]}, "ground_state": {"method": "r²SCAN", "program": "our DFT code", "energy_above_hull_meV_per_atom": 0, "magnetic_order": "none"}, "notes_on_the_results": {"notes": ["VASP then ran HSE06 on three of the defect's structures and on the perfect cell, with the atoms held. Those are the states that were stable in r²SCAN or might become so, and the hybrid hasn't tested any other charge. The valence-band top is the perfect cell's highest level, moved by r²SCAN's step from its k-point to the true top, and the gap of 6.7 eV is HSE06's by our DFT code.", "As the Fermi level rises through the gap, the defect's charge goes from +1 to 0, then −1. (+1/0) lies 0.60 eV above the valence-band top and 6.08 eV below the conduction-band bottom. (0/−1) lies 0.61 eV above the valence-band top and 6.07 eV below the conduction-band bottom.", "Counting from the valence-band top, the study from r²SCAN's energies, in the same gap, has (0/−1) at 1.52 eV. That study's energy at a charge of 0 isn't plain r²SCAN's, whose self-interaction tends to spread a carrier. The trapped hole's energy is taken from its orbital, as calculated in the same structure without that carrier.", "At a charge of −1, its 9 nearest O (at first 2.81 to 3.26 Å away) move about 0.1 Å outwards. At a charge of 0, with one unpaired electron and 69% of the atoms' spin on one O, its 9 nearest O (at first 2.81 to 3.26 Å away) move about 0.1 Å outwards. At a charge of +1, one Si atom nearby moves 1.1 Å away from the site, and then has 4 O at 1.58 to 1.70 Å, and two O have formed a bond of 1.50 Å.", "At a charge of +1, HSE06 leaves a force of 0.9 eV/Å, net of any in the perfect cell, on an atom, so that state might gain up to some tenths of an eV by relaxing. With self-interaction taken out, the study in r²SCAN traps a hole 1.52 eV from the valence-band top, at a charge of 0. Methods can differ by half an eV or more on such a carrier, even on one structure.", "No starting structure put a second hole into the first one's distortion, so a state with two may lie lower than any here, which would deepen its level or add one.", "The charge 0 is stable by only 0.01 eV, which is within this method's error, so it may not be stable at all. In the study in r²SCAN, the last hole at a charge of +1 is bound hardly more deeply, if at all, than one that traps itself in the perfect crystal, which gains 0.95 eV with its self-interaction avoided. So it may belong or pass to the host, and that charge may not be stable. HSE06 often makes so wide a gap too narrow, by a few tenths of an eV or, in the widest, by over 2 eV, so levels may lie further from one edge or both than is given, and one just inside the true gap may be missed."]}, "run_times": {"this_property": ["Our DFT code, r²SCAN single point (30 atoms, 48 k-points): 14 s on 4 vCPUs (Intel Xeon 6975P-C).", "Our DFT code, HSE06 single point with band energies (30 atoms, 18 k-points, bands at 1 k-point): 97 s on 16 vCPUs (Intel Xeon).", "Our DFT code, r²SCAN single point with band energies (30 atoms, 75 k-points, bands at 4 k-points): 9 s on 16 vCPUs (Intel Xeon).", "Our DFT code, r²SCAN DFPT Γ-point phonons, permittivity and Born charges with their ground state (30 atoms, 48 k-points, further k-points of its own for the field's response): 2.6 min on 16 vCPUs (Intel Xeon).", "pydefect, finite-size charge corrections, 18 runs: 2 to 3 s each on 4 vCPUs, summing to 44 s.", "Its runs, timed or not, include those on the perfect crystal, and the semilocal search for the defect's structures."]}}